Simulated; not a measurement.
{"formula": "LuPuO4", "space_group": "P4/mmm", "property": "magnetic ground state among collinear orders", "method": {"name": "r²SCAN+U (U = 1 eV on Pu)", "program": "dft", "known_error": "Our tests don't give its error for the magnetic order of a compound of Np or Pu, and it can choose the wrong order, or give one to a crystal that really has none."}, "notes": ["The moments are spins alone, and a site's is that within a sphere whose radius is about 0.4 of its atom's shortest bond.", "The values with spin–orbit coupling rest on a further run, with no atom moved and the spins started along c. All the others leave it out. A small change in an actinide's spin doesn't show that the coupling matters little.", "The moments on plutonium are the spins alone, without the orbital moment, which opposes the spin and is usually as large or larger. The real moments on plutonium, and their order, may be quite different, or they may vanish."], "caution": "Some of these results are doubtful; see the notes after them.", "values": {"magnetic_order": "ferromagnetic", "kind_of_order_is_decided_in_this_method": false, "net_moment_μB_per_formula_unit": 3.0, "magnetisation_T": 0.48, "site_moments_μB": {"Pu": 2.95, "O": -0.07}, "with_spin_orbit": {"sizes_of_spin_moments_μB": {"Pu": 2.77}, "net_spin_moment_μB_per_formula_unit": 2.86}, "without_it_on_the_same_k_points": {"sizes_of_spin_moments_μB": {"Pu": 2.95}, "net_spin_moment_μB_per_formula_unit": 3.0}, "list_of_orders": [{"order": "spins opposed in none of the Pu–Pu pairs at 3.72 Å and 1/3 at 5.27 Å", "energy_meV_per_magnetic_atom": -0.3}, {"order": "spins opposed in none of the Pu–Pu pairs at 3.72 Å and 1/6 at 5.27 Å", "energy_meV_per_magnetic_atom": -0.1}, {"order": "parallel spins", "energy_meV_per_magnetic_atom": 0}, {"order": "spins opposed in 1/4 of the Pu–Pu pairs at 3.72 Å and 1/3 at 5.27 Å", "energy_meV_per_magnetic_atom": 5.8}, {"order": "spins opposed in all of the Pu–Pu pairs at 3.72 Å and 1/3 at 5.27 Å", "energy_meV_per_magnetic_atom": 26}]}, "structure": {"cell": {"a": 3.724, "c": 5.267}, "sites": [["Lu", "1a", 0, 0, 0], ["Pu", "1d", 0.5, 0.5, 0.5], ["O", "4i", 0, 0.5, 0.2575]], "relaxed_in": "r²SCAN+U (U = 1 eV on Pu)", "starting_structure": "a calculated one, made by putting other elements into a structure from the Materials Project or the Crystallography Open Database and relaxing it with the learned potential PET-OMat"}, "ground_state": {"method": "r²SCAN+U", "program": "dft", "energy_above_hull_meV_per_atom": 1}, "notes_on_the_results": {"notes": ["By their coarse meshes of k-points, the list's energies can be several meV off.", "The magnetic order is undecided, since the lowest states are too close to rank with confidence. One of them has opposed spins and no net moment, and the values are for another.", "No state is clearly lower than this one, of those found from nine collinear starts. The list's distances and energies, per Pu, are from rougher runs with fewer k-points, on the structure relaxed from parallel spins. With the full k-points, and relaxed only where that promised a gain, the best other state lies 0.3 meV per Pu lower. That is so slight that parallel spins are shown by convention. The gap depends on the order: in r²SCAN+U and on the same k-points, another state, with opposed spins and no net moment, has a gap that is 0.16 eV wider. The list leaves out further states, from +9.1 up.", "The electrons with a U may settle in several states, and this is the lowest that a search found in this cell."]}}